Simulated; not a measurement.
{"step": "H2* → 2 H*", "covered_by": "N(CH3)2*, 5 in the cell, or 3.6 a nm²", "face": "Al₃Ta(110)", "about": "Part of a network of reactions for the thermal atomic layer deposition of Al3Ta on itself. The slab was cut from the crystal at rev-vdW-DF2's lattice (a = 3.846, c = 8.550 Å), and is 8.1 Å thick, with its lowest 57% of atoms held and Al outermost. In rev-vdW-DF2 it had the lowest surface energy of 23 endings of 9 low-index faces that aren't polar, each in its smallest cell, at chemical potentials midway between those of the film's equilibria with its two neighbouring solids. In rev-vdW-DF2's tests of this slab with Cl, CO and an adatom, a finer k-mesh than the energies' moved an energy of adsorption by up to 0.01 eV (0.7%), a wider cell (where the site was the same) by 0.01 eV (0.6%), and more held layers by 0.04 eV (2.3%), where the percentages are of those energies' mean size.", "method": "Plane-wave PAW DFT in our DFT code. rev-vdW-DF2 made the structures and vibrations, from starts that learned potentials proposed, and r²SCAN+rVV10, optB88-vdW and RPBE are single points on those structures. optB88-vdW is close kin to rev-vdW-DF2, so their agreement shows little. RPBE has no dispersion, so it binds large fragments too weakly, to the slab and to each other. A star marks what is adsorbed. Energies are electronic, with no zero-point energy unless they say so. PET-MAD ran with D3 dispersion. The slab is Al66Ta18, with its lowest 48 atoms held, in a cell of 1.40 nm² by 25 Å, with a dipole correction. Its k-mesh is 2×2 shifted for structures and 3×3 for energies, which are extrapolated from a Gaussian smearing of 0.2 eV. Each energy had a search for lower electronic states. rev-vdW-DF2's also tested for a magnet, and the other methods have spin only where it found one. In a bond or a structure the slab's atoms are marked (s) and the layer's (l), and z is from the slab's highest atom under the layer alone. Atoms count as bonded within 1.22 times the sum of their covalent radii plus 0.1 Å, and hollows of different stacking aren't told apart. Wavenumbers are with the slab held still, so by the reduced mass the stretch of a bond to one of its atoms is too low, by up to about half where that atom is much the lighter. The layer is held still too, so the stretch of a heavy atom's bond to one of its light atoms can be several times too low. The layer's copies are spectators, and whatever the equation names is added to them. Every structure has that same count, which stay whole on the slab but are arranged anew, and its energy is taken against the layer alone, as its own search arranged it, which needn't be the lowest way. What is added can squeeze the spectators into the rest of a small cell, which can cost more than on a wide face at this coverage. Only a metal atom that is added, bare or in a complex, may bond to spectators, and not if one of its ligands is their like. Any other bond to one counts as another species, and so as another step. Whether such a layer would form, or last at a process's temperature, isn't tested here. Each reactant and product is at its lowest found, in a cell of its own with the whole layer. But H2* was sought by landing the free molecule, so a lower form may lie behind a barrier. A path may pass through such a form, and the values still count from the given one.", "the_layer_alone_in_rev-vdW-DF2": {"copies_by_their_bonds": {"N to 2 Al": 5}}, "search": "The learned potential PET-MAD began 18 scans and 40 guesses with the bonds half made, tried tops in 112 further arrangements of the spectators, and refined the lowest. DFT tried 2 of its lowest paths, and a lower one may exist. Moves between sites, of the spectators too, are taken to be faster than the step.", "known_errors": ["Against 15 barriers of small molecules on Ru, Rh, Ir and NiAl, derived from measurements (three are those of functionals that match molecular beams, one of them RPBE), the mean absolute error was 0.41 eV (46% of the mean size) in rev-vdW-DF2, 0.50 (55%) in r²SCAN+rVV10, 0.35 (39%) in optB88-vdW and 0.16 (18%) in RPBE. On average rev-vdW-DF2 put the 7 from the gas 0.56 eV (77%) too low, the 5 splittings on the surface 0.29 eV (31%) too low and the 3 recombinations 0.28 eV (22%) too high. In rev-vdW-DF2, 29 differences between them of over 0.2 eV (0.87 on average) were 58% off, and 86% had the right sign. So rev-vdW-DF2 missed our pass mark (0.2 eV and 25%, with differences under 50% off and 85% right in sign). RPBE met it. Trends between faces are barely tested. No measured case had a halogen, a precursor or a large ligand, or was on Mo or a silicide.", "That check is of clean faces. Among spectators only two values were checked, water's binding among O on Ru and CO's barrier to burning among O on Rh (with 0.44 of a layer, against the measured 0.5), and the mean absolute error was 0.18 eV (20% of the mean size) in rev-vdW-DF2, 0.33 (37%) in r²SCAN+rVV10, 0.18 (21%) in optB88-vdW and 0.27 (30%) in RPBE. These are too few for a pass.", "A lower arrangement may exist. A fragment that is no step's reactant has seldom had such a start.", "Of 161 random states and tops on covered faces, a search twice as long from another seed found one lower by over 0.1 eV for 29 (18%), by 1.12 eV at most, and only a higher one for 25. It found one for 1 of the 2 that had none.", "In 14 random cases with no spin in the narrower cells, VASP's r²SCAN+rVV10 gave the saddles' heights over their two ends within 0.008 eV of this program's on average (1.0% of their mean size), and 0.04 eV at worst."], "outcome": "The top is a saddle that was converged on DFT's forces, with a negative curvature along its mode. DFT relaxations from its two sides gave the structures before and after it. Those could stop at 0.05 eV/Å, so either may be a shelf and no true minimum. The saddle's mode hardly changes the reacting H–H distance, so it's mainly another motion, such as a turn, a slide or an approach to the slab.", "top_above_the_reactants_eV": {"covered": {"rev-vdW-DF2": 0.9, "r²SCAN+rVV10": 0.89, "optB88-vdW": 0.93, "RPBE": 1.07, "range": "0.18 eV, 19% of their mean size (0.04 eV without RPBE)"}, "clean": {"rev-vdW-DF2": 1.0, "r²SCAN+rVV10": 1.01, "optB88-vdW": 1.03, "RPBE": 1.08}}, "top_above_the_free_molecule_eV": {"covered": {"rev-vdW-DF2": 0.83, "r²SCAN+rVV10": 0.82, "optB88-vdW": 0.83, "RPBE": 1.07, "range": "0.25 eV, 28% of their mean size (0.01 eV without RPBE)", "signs": "agree"}, "clean": {"rev-vdW-DF2": 0.94, "r²SCAN+rVV10": 0.95, "optB88-vdW": 0.96, "RPBE": 1.09}}, "top_above_the_products_eV": {"covered": {"rev-vdW-DF2": 1.47, "r²SCAN+rVV10": 1.61, "optB88-vdW": 1.43, "RPBE": 1.39, "range": "0.22 eV, 15% of their mean size (0.18 eV without RPBE)"}, "clean": {"rev-vdW-DF2": 0.82, "r²SCAN+rVV10": 0.85, "optB88-vdW": 0.86, "RPBE": 0.8}}, "reaction_energy_eV": {"covered": {"rev-vdW-DF2": -0.57, "r²SCAN+rVV10": -0.72, "optB88-vdW": -0.5, "RPBE": -0.33, "range": "0.39 eV, 74% of their mean size (0.22 eV without RPBE)", "signs": "agree"}, "clean": {"rev-vdW-DF2": 0.18, "r²SCAN+rVV10": 0.15, "optB88-vdW": 0.17, "RPBE": 0.28}}, "rise_of_the_top_from_the_clean_face_eV": {"rev-vdW-DF2": -0.11, "r²SCAN+rVV10": -0.13, "optB88-vdW": -0.13, "RPBE": -0.02, "range": "0.11 eV, of values near zero (0.02 eV without RPBE)", "signs": "too near zero to tell"}, "rates": {"about": "By transition-state theory, at kT/h over the highest in free energy of the top and the two sides, with no tunnelling, diffusion or count of equivalent paths. Where two fragments meet, a constant is per site, and is to be multiplied by both coverages. The adsorbate's atoms vibrate harmonically on a rigid slab, with imaginary modes and those under 50 cm⁻¹ raised to that, which understates the entropy of what is loosely bound. They leave out the layer's own vibrations and the entropy of its arrangements.", "°C": [200, 300, 400], "forward": {"rev-vdW-DF2_zero_point_change_to_the_top_eV": 0.03, "rev-vdW-DF2_prefactor_over_the_top_at_300_°C_per_s": "9.2e+10", "log10_rate_constant_per_s": {"rev-vdW-DF2": [1.1, 2.7, 3.9], "r²SCAN+rVV10": [1.3, 2.9, 4.0], "optB88-vdW": [0.7, 2.5, 3.7], "RPBE": [-0.7, 1.3, 2.7], "range": [2.0, 1.6, 1.3], "range_without_RPBE": [0.6, 0.4, 0.3]}}, "backward": {"rev-vdW-DF2_zero_point_change_to_the_top_eV": -0.01, "rev-vdW-DF2_prefactor_over_the_top_at_300_°C_per_s": "1.6e+13", "log10_rate_constant_per_s": {"rev-vdW-DF2": [-2.5, 0.3, 2.3], "r²SCAN+rVV10": [-3.9, -0.8, 1.3], "optB88-vdW": [-2.0, 0.7, 2.6], "RPBE": [-1.7, 1.0, 2.9], "range": [2.2, 1.8, 1.6], "range_without_RPBE": [1.9, 1.5, 1.3]}}, "from_the_gas": {"about": "Of an ideal gas that is trapped at every collision, and then either leaves or takes this step, on 15 sites a nm². It assumes a free way to where the path begins, which may be a ready hole in the layer, so the real chance may be orders of magnitude lower.", "collisions_per_site_and_s_at_10_Pa": [57000.0, 52000.0, 48000.0], "log10_chance_per_collision_if_the_way_in_is_free": {"rev-vdW-DF2": [-10.8, -9.1, -7.9], "r²SCAN+rVV10": [-10.7, -9.1, -7.9], "optB88-vdW": [-10.8, -9.1, -7.9], "RPBE": [-13.3, -11.2, -9.7], "range": [2.6, 2.1, 1.8], "range_without_RPBE": [0.1, 0.0, 0.0]}}}, "in_rev-vdW-DF2": {"apart": {"H2*": "it lies clear of the slab", "H*": "H to 1 Al and 1 Ta"}, "along_the_path": {"before": {"eV_against_the_top_on_the_structures_mesh": -0.9, "parting_H1–H2_Å": 0.75, "bonded": "it lies clear of the slab"}, "top": {"eV_against_the_top_on_the_structures_mesh": 0.0, "parting_H1–H2_Å": 0.78, "bonded": "no bond to the slab"}, "after": {"eV_against_the_top_on_the_structures_mesh": -0.79, "parting_H1–H2_Å": 2.02, "bonded": "H to 2 Al and 1 Ta (×2)"}}, "at_the_top": {"bonds_to_the_slab_Å": "none, and the nearest contact is 2.55 Å", "own_bonds_Å": {"H1–H2": 0.78}, "bader_charge_e": -0.12, "bader_charges_e": {"H1": -0.05, "H2": -0.07}, "work_function_eV": {"the_layer_alone": 3.1, "with_it": 3.04}, "wavenumbers_cm-1": "584i 348 413 428 582 3690", "to_the_nearest_spectators_Å": ["H2–H(l) 2.38", "H2–H(l) 2.40", "H2–H(l) 3.87"], "structure_Å": "H1 0.00 0.00 1.22; H2 0.01 -0.78 1.21; H(l) 1.67 -1.06 2.90; H(l) -1.65 -1.10 2.92; H(l) -0.01 -4.61 1.78"}}, "notes": ["The two faces' tops are bound in unlike ways, so their difference includes a change of path."], "run_times": ["a search for a fragment's layers with the learned potential PET-MAD (174 atoms): 5,022 s on 16 vCPUs (AMD EPYC).", "anneals by molecular dynamics, and relaxations with a learned potential, and not DFT (129 atoms): 74 s on one shared H100.", "relaxations with a learned potential, and not DFT (129 atoms): 1 s on one shared H100.", "rev-vdW-DF2 relaxation of a slab in our DFT code, 4 runs (129 atoms): 98 to 174 s each on 16 vCPUs (AMD EPYC).", "rev-vdW-DF2 single point on a slab in our DFT code, with a search for lower electronic states, 3 runs (129 to 131 atoms): 54 to 331 s each on 16 vCPUs (AMD EPYC, Intel Xeon).", "a search for a fragment's poses with the learned potential PET-MAD (86 atoms): 102 s on 16 vCPUs (AMD EPYC).", "a search for a step's saddles with the learned potential PET-MAD, 2 runs (86 to 131 atoms): 998 to 2,491 s each on 16 vCPUs (AMD EPYC).", "a search for a fragment's poses among spectators with the learned potential PET-MAD (131 atoms): 375 s on 16 vCPUs (AMD EPYC).", "rev-vdW-DF2 search for a saddle and its ends in our DFT code, with the learned potential PET-MAD choosing the steps (131 atoms): 703 s on 16 vCPUs (AMD EPYC).", "r²SCAN+rVV10 single point on a slab in our DFT code, with a search for lower electronic states, 2 runs (129 to 131 atoms): 141 to 218 s each on 16 vCPUs (AMD EPYC).", "optB88-vdW single point on a slab in our DFT code, with a search for lower electronic states, 2 runs (129 to 131 atoms): 53 to 62 s each on 16 vCPUs (AMD EPYC).", "RPBE single point on a slab in our DFT code, with a search for lower electronic states, 2 runs (129 to 131 atoms): 38 to 56 s each on 16 vCPUs (AMD EPYC).", "rev-vdW-DF2 force constants of an adsorbate by finite differences in our DFT code (131 atoms): 258 s on 16 vCPUs (AMD EPYC)."]}